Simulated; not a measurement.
{"formula": "Sc2Ni3Ge", "space_group": "P6_3/mmc", "property": "optical response and colour of a metal", "method": {"name": "r²SCAN", "program": "dft", "known_error": "In our tests on 21 metals, its reflectance near 633 nm missed the measured one by 4 percentage points in the median, but by 19 to 28 in copper, TiN and AuAl₂, and in an earlier test by 38 in VN."}, "notes": ["The spectrum is that of independent particles, without local fields or spin–orbit coupling. The free electrons' damping isn't calculated, but taken as 0.1 eV. The transitions between bands are smeared by 0.1 eV, and their lifetimes, which would smooth peaks and dips, are left out.", "A reflectance is a flat surface's at normal incidence, and the colour is that of its mirror reflection in daylight. They and ε are means over polarisations. The film is free-standing and has that mean ε, and the sunlight is AM1.5G. The sphere is far smaller than the wavelength, and a value for a range is a mean over photon energy.", "The lowest plasmon is taken as the first energy at which ε₁ rises through zero with an ε₂ under 2, or under 5 if that zero is sharp. The strongest peak of energy loss can lie far higher. Over 8 eV ε₁ often grazes zero, so the plasmon can be many eV wide, and another zero could have counted. Its energy hasn't been tested against measurement."], "values": {"unscreened_plasma_energy_of_free_electrons_eV": 3.03, "least_unscreened_plasma_energy_over_polarisations_eV": 2.33, "polarisation_of_plasmon_and_onset": "along c", "lowest_plasmon_eV": 15.86, "interband_onset_eV": null, "reflectance_percent": {"450 nm": 54, "550 nm": 56, "633 nm": 56, "650 nm": 57}, "permittivity_at_633_nm": {"ε1": -1.0, "ε2": 22}, "interband_ε2": {"0.5 eV": 78, "0.75 eV": 47, "1 eV": 40, "1.25 eV": 33, "1.5 eV": 27, "2 eV": 21, "3 eV": 13, "5 eV": 6.4}, "plasmonic_quality_−ε1/ε2_at_633_nm": 0.05, "colour_CIELAB": {"L*": 79, "a*": -1, "b*": 2, "C*": 2}, "sunlight_absorbed_by_an_opaque_piece_percent": 41, "daylight_through_a_10_nm_film_percent": 22, "width_of_hyperbolic_range_eV": 0.0, "absorption_of_a_small_sphere_in_water_um2_per_um3": {"400 to 700 nm": 16, "700 to 1350 nm": 4.4}, "mean_interband_ε2_from_800_to_2500_nm": 41}, "structure": {"cell": {"a": 4.992, "c": 7.799}, "sites": [["Sc", "4f", "1/3", "2/3", 0.0607], ["Ni", "6h", 0.8298, 0.6596, 0.25], ["Ge", "2a", 0, 0, 0]], "relaxed_in": "r²SCAN", "starting_structure": "a calculated one from the Alexandria database"}, "ground_state": {"method": "r²SCAN", "program": "dft", "energy_above_hull_meV_per_atom": 9, "magnetic_order": "none"}, "notes_on_the_results": {"notes": ["The free electrons' plasma energy is 3.03 eV (2.3 across c and 4.1 along c). The plasmon is given for light polarised along c, where the crystal conducts best. That polarisation's ε₁ first rises through zero at 2.05 eV, but with an ε₂ of 14 that is too damped to count as a plasmon. The lowest zero that is sharp, or has little loss, is the plasmon at 15.86 eV.", "For light polarised along c, the ε₂ of the transitions between bands is already over 1 at 0.3 eV, the lowest energy that is looked at, so no onset is given. A clear window, in which it stays under 1 just above the plasmon, is looked for only where the plasmon lies under 5 eV.", "At 633 nm, by axis, ε is 0.12 + 26i across c and −3.3 + 13i along c. Depending on the polarisation, it reflects 58% across c and 53% along c, a contrast of 5 points.", "The absorption of a small sphere of it in water has no strong, clear peak between 0.5 and 5 eV, but rises to 78 μm² per μm³ by 5 eV. The sphere's plasmon needs ε₁ near −3.5 and a small ε₂.", "From 0.58 eV to 1.96 eV, ε₁ is negative for one polarisation and positive for another, and that is the widest of several such stretches. But to count as hyperbolic it has to be larger in size than ε₂ in both, and no such range is 0.05 eV wide. Within that stretch it comes nearest at 0.88 eV, where ε is 13 + 38i across c and −28 + 61i along c."]}, "run_times": {"this_property": ["r²SCAN single point with independent-particle optics (12 atoms, 486 k-points, 197 bands, k·p interpolation between the k-points): 2.6 min on 4 vCPUs (AMD EPYC)."]}}